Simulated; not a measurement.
{"formula": "La5Cu2Ag", "space_group": "I4/mcm", "property": "plasma frequency and Fermi velocity", "method": {"name": "r²SCAN", "program": "The DFT code and BoltzTraP2 26.3.1", "known_error": "In our tests on 28 metals, its plasma frequencies missed the measured ones by 13% in the median and were mostly too high, most of all in the magnets Fe and FeSn, at 1.7 and 2.6 times the measured."}, "notes": ["BoltzTraP2 interpolated the bands from 725 irreducible k-points. The sums over the Fermi surface are at 300 K, without spin–orbit coupling. The plasma frequency is Drude's, unscreened. All electrons are taken to have one mean free path λ, which isn't calculated. Correlations that make electrons heavier are left out.", "These are the figures of the magnetic order that is given, and can change much with that order."], "caution": "The crystal's structure or ground state is in some doubt; see the notes after the results.", "structure": {"cell": {"a": 7.551, "c": 16.088}, "sites": [["La", "4c", 0, 0, 0], ["La", "16l", 0.1623, 0.6623, 0.1458], ["Cu", "8h", 0.3812, 0.8812, 0], ["Ag", "4a", 0, 0, 0.25]], "relaxed_in": "r²SCAN", "starting_structure": "a calculated one from the Alexandria database"}, "values": {"plasma_frequency_eV": 1.86, "rms_fermi_velocity_1e5_m_per_s": 1.92, "resistivity_times_mean_free_path_1e-16_ohm_m2": 30.0, "lowest_plasma_frequency_eV": 1.77, "highest_plasma_frequency_eV": 1.9, "resistivity_times_mean_free_path_along_best_axis_1e-16_ohm_m2": 29.1, "resistivity_times_mean_free_path_along_worst_axis_1e-16_ohm_m2": 32.1, "spin_polarisation_of_current_percent": -10}, "ground_state": {"method": "r²SCAN", "program": "dft", "energy_above_hull_meV_per_atom": 46, "magnetic_order": "ferromagnetic", "kind_of_order_is_decided_in_this_method": false}, "notes_on_the_results": {"notes": ["The plasma frequency is 1.90 eV in the ab plane and 1.77 along c, with a root mean square of 1.86.", "The resistivity times λ is 29.1 × 10⁻¹⁶ Ω m² in the ab plane and 32.1 along c, with a harmonic mean of 30.0.", "The mean plasma frequency is 1.25 eV for the majority spin and 1.38 eV for the minority spin, which add in squares. In these sums the two spins have 0.57 and 0.46 states per eV and atom, with root-mean-square velocities of 1.73 and 2.14 × 10⁵ m/s. With one relaxation time, the current's spin polarisation is 10%, in favour of the minority spin.", "The remaining notes are on the crystal's structure and ground state.", "The magnetic order is undecided, since the lowest states are too close to rank with confidence. DFT often gives a metal weak moments that the real one lacks, so this one's may not be real."]}, "run_times": {"this_property": ["r²SCAN single point with band energies, 10 runs (16 atoms, 200 k-points, spin-polarised): from 57 s (bands at 22 k-points) to 13 min (bands at 320 k-points) on 16 vCPUs (Intel Xeon), summing to 40 min.", "BoltzTraP2, band interpolation and Boltzmann transport, 5 runs (16 atoms, 24 bands): from 4 s (50 irreducible k-points) to 10 s (301 irreducible k-points) on 4 vCPUs (AMD EPYC), summing to 34 s.", "Together these used 11 vCPU-hours."]}}